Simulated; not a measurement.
{"material": "amorphous Ge₃₉S₆₁", "nominal_atomic_percent": {"Ge": 39.0, "S": 61.0}, "how_its_cells_were_made": "A learned potential (a NEP) cooled 6 melts of about 100 atoms (starting temperature 1200 K) at 0.7 K/ps, under 0.3 GPa, and another, PET-MAD, annealed them. VASP, in r²SCAN+rVV10 without spin, then relaxed each glass's atoms and volume at 0 K. The melts were cooled under a load, which was chosen to bring six trial glasses near their measured densities. So fast a quench leaves more disorder than a real glass has, and the composition may really crystallise or unmix.", "cell": "Number 3 of 6. One cell's values scatter about the glass's.", "atoms_in_the_cell": {"Ge": 39, "S": 61}, "structure": {"method": "A learned potential's quench, last relaxed in r²SCAN+rVV10 by our DFT code.", "cubic_cell_side_angstrom": 13.661, "positions_angstrom": {"Ge": [[10.93, 12.5, 5.53], [8.6, 13.16, 3.07], [4.58, 0.41, 10.57], [11.07, 5.92, 4.62], [3.9, 6.41, 3.43], [6.39, 8.71, 1.5], [10.22, 3.63, 5.2], [3.15, 9.68, 3.05], [1.41, 1.23, 12.46], [4.54, 1.57, 0.38], [8.25, 6.11, 12.43], [10.31, 13.5, 13.59], [4.1, 12.09, 5.34], [12.07, 0.91, 10.78], [3.12, 11.77, 8.44], [11.93, 9.17, 5.52], [12.52, 3.73, 2.79], [12.75, 13.15, 0.54], [3.42, 10.33, 12.48], [0.39, 9.67, 8.28], [6.83, 6.21, 9.09], [4.45, 1.65, 7.23], [2.13, 4.18, 1.34], [9.26, 10.96, 9.47], [9.22, 4.8, 2.18], [6.8, 9.3, 11.42], [3.0, 3.67, 7.76], [10.32, 2.86, 7.65], [9.82, 5.04, 9.65], [11.01, 0.58, 8.45], [9.55, 11.13, 12.91], [1.02, 4.09, 9.93], [5.36, 1.12, 3.64], [5.08, 6.15, 6.66], [1.33, 7.73, 10.72], [2.74, 7.45, 0.31], [11.34, 10.86, 2.58], [11.68, 8.94, 11.21], [1.82, 13.57, 2.46]], "S": [[9.09, 13.2, 8.67], [3.4, 7.74, 11.84], [2.32, 7.84, 4.03], [5.79, 1.44, 8.99], [12.41, 13.3, 6.99], [12.18, 8.96, 3.31], [13.44, 13.14, 11.98], [5.29, 9.79, 3.28], [7.6, 5.0, 0.65], [3.69, 10.33, 6.9], [10.23, 5.24, 11.81], [12.22, 10.84, 0.57], [13.12, 5.63, 3.73], [5.81, 6.46, 4.55], [9.64, 6.77, 3.11], [2.17, 11.47, 3.87], [5.81, 2.51, 1.94], [3.47, 13.32, 0.76], [12.1, 8.94, 8.89], [4.66, 6.77, 1.27], [2.98, 4.4, 3.38], [0.3, 9.88, 6.07], [6.06, 1.89, 5.65], [0.79, 3.28, 7.87], [10.28, 1.43, 11.96], [9.05, 13.65, 5.23], [6.47, 5.44, 11.16], [0.48, 2.7, 1.6], [6.37, 12.87, 3.07], [8.43, 3.48, 3.84], [3.4, 3.43, 13.32], [0.31, 9.21, 11.94], [8.65, 3.21, 9.14], [10.22, 10.46, 6.07], [0.07, 5.92, 10.81], [5.86, 0.97, 12.33], [5.57, 10.1, 13.41], [12.21, 12.56, 3.7], [1.1, 6.04, 0.59], [9.33, 1.0, 1.64], [7.74, 11.46, 11.29], [2.17, 9.53, 0.97], [6.36, 4.6, 7.58], [3.19, 1.09, 3.99], [11.06, 11.3, 11.05], [2.97, 5.52, 6.48], [1.06, 11.58, 9.25], [11.89, 2.33, 4.4], [11.03, 3.98, 1.15], [4.75, 11.86, 9.99], [2.93, 13.59, 7.01], [13.49, 2.83, 11.39], [9.08, 11.0, 2.59], [11.39, 7.19, 6.39], [8.5, 8.28, 12.77], [3.24, 4.33, 9.9], [8.9, 6.93, 8.87], [5.5, 7.76, 8.19], [2.46, 0.86, 10.36], [2.05, 8.19, 8.71], [11.64, 4.53, 8.48]]}}, "density": {"method": "The volume that VASP's r²SCAN+rVV10 gave after the learned potential's quench.", "known_error": "It was about 4% under the measured density in 32 chalcogenide glasses and films.", "g_per_cm3": 3.12}, "thermal_conductivity": {"method": "Calculated by the harmonic theory of Allen and Feldman, in r²SCAN+rVV10 without spin, by our plane-wave PAW DFT code. That relaxed the cell's atoms again at its volume, to 0.003 eV/Å, and found its force constants by perturbation theory, at 300 eV and Γ. They were interpolated to 4×4×4 wavevectors, with the long-ranged forces of the Born charges. A mode's diffusivity sums its couplings to the others by the heat flux, and we gave that sum's delta function a Gaussian's standard deviation of 0.6 meV, which is four spacings of the lower half of the modes. The modes have Bose–Einstein statistics, and the structure is frozen at every temperature. Anharmonicity, the long free paths of sound waves, any electrons' heat and a film's interfaces are left out.", "known_error": "It usually reads low, and it failed its check on changes. For about 35 chalcogenide glasses and films at room temperature, it gave a median of about 0.75 of the measured value, and 0.6 to 1.15 for eight in ten. Most bulk selenides read about 0.7, as did Ge₂Sb₂Te₅, the best-measured film, while one laboratory's films and two Te-rich glasses mostly read high. It followed the changes among bulk Ge–Ga–Se glasses, but among like tellurides it did worse than assuming none. Other temperatures are unchecked, and many such glasses soften or crystallise below 600 K.", "at_300_k_w_per_m_k": 0.259, "along_x_y_and_z_at_300_k_w_per_m_k": [0.192, 0.238, 0.346], "by_temperature_w_per_m_k": {"100 K": 0.205, "150 K": 0.231, "200 K": 0.246, "250 K": 0.254, "300 K": 0.259, "400 K": 0.264, "500 K": 0.267, "600 K": 0.268}}, "dielectric_response": {"method": "Perturbation theory in r²SCAN+rVV10 by our DFT code, on one shifted k-point, with the ions' part from the harmonic modes at Γ. One soft mode can dominate that part in a cell.", "known_error": "These weren't checked against measurements, and defect levels in a quenched cell's gap can inflate them. In 99 chalcogenide cells the electronic constant was a median 6% above that of a method in VASP, and the static one 9%.", "electronic_dielectric_constant": 6.37, "static_dielectric_constant": 10.8, "mean_born_charges_e": {"Ge": 2.43, "S": -1.55}}, "run_times": ["r²SCAN+rVV10 relaxation, perturbation theory with a field and Allen–Feldman sums in our DFT code (100 atoms): 380 s on 16 vCPUs (AMD EPYC)."]}